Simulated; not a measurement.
{"formula": "NbW2Mo", "space_group": "Fm-3m", "property": "relaxed structure and formation energy", "method": {"name": "r²SCAN", "program": "our DFT code", "known_error": "On alloys and other crystals with few anions or none in our tests, it missed measured formation enthalpies by 0.05 eV per atom and volumes by 1.5% on average. Its competing phases and elements may have used any of our builds. Put on one zero, their energies agreed within 0.13 meV per atom in nine of ten, but about one magnetic run in fifty ended in another state."}, "notes": ["A learned potential took the relaxation's first steps, and DFT finished it. No distortion of lower symmetry was looked for, except any that an order of spins or orbitals brings, so the crystal may be unstable against one.", "The values with spin–orbit coupling rest on a further run, with no atom moved. All the others leave it out. In our tests on six compounds, our DFT code and VASP differed by 0.01 eV per atom on average in the coupling's effect on the formation energy.", "The hull is built from a list of measured and predicted phases of these elements, in the same method. Most of those were relaxed by a learned potential and then loosely by DFT, which in a few left the potential's cell as it was.", "In our tests the cohesive energies of 22 transition metals missed by 0.4 eV per atom on average, and a compound carries its elements' errors in proportion.", "The states at the Fermi level are averaged over about 0.1 eV.", "The formation energy is relative to bcc Nb, bcc W and bcc Mo."], "caution": "Some of these results are doubtful; see the notes after them.", "values": {"formation_energy_eV_per_atom": -0.045, "energy_above_hull_meV_per_atom": 40, "cohesive_energy_eV_per_atom": 7.04, "band_gap_eV": 0.0, "states_at_fermi_level_per_eV_per_atom": 0.43, "unenhanced_sommerfeld_coefficient_mJ_per_K2_per_mol_of_atoms": 1.01, "density_g_per_cm3": 14.22, "volume_Å3_per_atom": 16.25, "magnetic_order": "none", "formation_energy_with_spin_orbit_eV_per_atom": -0.034, "band_gap_with_spin_orbit_eV": 0.0, "states_at_fermi_level_with_spin_orbit_per_eV_per_atom": 0.44, "dimensions_of_bonding": 3, "is_polar": false, "nearest_neighbours_Å": {"Nb–W": 2.76, "W–Mo": 2.76}, "neighbours": {"Nb": "8 W at 2.76 Å and 6 Mo at 3.19 Å", "W": "4 Nb at 2.76 Å, 4 Mo at 2.76 Å and 6 W at 3.19 Å", "Mo": "8 W at 2.76 Å and 6 Nb at 3.19 Å"}, "lowest_mixture_of_other_formulas": [{"formula": "NbW5", "space_group": "Cmmm", "share_of_atoms": 0.429, "formation_energy_eV_per_atom": -0.05, "structure_is_from": "Alexandria"}, {"formula": "Nb3W2Mo3", "space_group": "Immm", "share_of_atoms": 0.286, "formation_energy_eV_per_atom": -0.117, "structure_is_by_analogy": true}, {"formula": "NbWMo2", "space_group": "Fm-3m", "share_of_atoms": 0.286, "formation_energy_eV_per_atom": -0.107, "structure_is_from": "OQMD"}], "energy_above_that_mixture_meV_per_atom": 40}, "structure": {"cell": {"a": 6.383}, "sites": [["Nb", "4a", 0, 0, 0], ["W", "8c", 0.25, 0.25, 0.25], ["Mo", "4b", 0.5, 0.5, 0.5]], "relaxed_in": "r²SCAN", "before_relaxation": {"source": "a calculated one from the Alexandria database", "space_group": "Fm-3m", "cell": {"a": 6.416}, "sites": [["Nb", "4a", 0, 0, 0], ["W", "8c", 0.25, 0.25, 0.25], ["Mo", "4b", 0.5, 0.5, 0.5]]}}, "notes_on_the_results": {"notes": ["Another structure of this formula, one from OQMD in space group F-43m, lies 38 meV per atom below the crystal. That structure has a formation energy of −0.084 eV per atom and 16.2 Å³ per atom, and is listed with 4 atoms in its primitive cell. On its own mesh of k-points, that structure's gap is zero in r²SCAN.", "No lower state came from starting with parallel spins."]}, "run_times": {"relaxation_and_ground_state": ["The learned potential PET-MAD, first guess at the structure, which DFT may not use (4 atoms): 13 s on 4 vCPUs (Intel Xeon).", "Our DFT code, r²SCAN single point, 4 runs (4 atoms): from 4 s (8×8×8 k-mesh, light settings) to 7 s (8×8×8 k-mesh, spin-polarised, light settings) on 4 vCPUs (Intel Xeon), summing to 23 s.", "Our DFT code, r²SCAN relaxation, 2 runs (4 atoms, 5 steps): 12 s (8×8×8 k-mesh) and 20 s (15×15×15 k-mesh) on 4 vCPUs (Intel Xeon).", "Our DFT code, r²SCAN single point with band energies (4 atoms, 9×9×9 k-mesh, bands at 132 k-points): 7 s on 4 vCPUs (Intel Xeon).", "Our DFT code, r²SCAN single point with density of states (4 atoms, 13×13×13 k-mesh): 10 s on 4 vCPUs (Intel Xeon).", "Our DFT code, r²SCAN+SOC single point with density of states (4 atoms, 13×13×13 k-mesh): 7 s on 16 vCPUs (Intel Xeon).", "Together these used 7.5 vCPU-minutes."]}}